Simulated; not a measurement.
{"formula": "LiBaCeBr6", "space_group": "P-31c", "property": "electric field gradients and quadrupole couplings", "method": {"name": "r²SCAN+U (U = 1 eV on Ce)", "program": "dft", "known_error": "In our tests on 74 crystals, none a known magnet or with a U, 83 quadrupole couplings lay typically 10% from the measured ones, but small ones can be far off, and in four salts with nearly degenerate d orbitals Fe's Mössbauer splittings were mostly 1.6 to 3 times too large."}, "notes": ["The gradients are for atoms at rest. Vzz is the tensor's principal value of largest size. A coupling is the size of eQVzz/h, for the isotope's tabulated quadrupole moment Q (Stone, IAEA, INDC(NDS)-0833, 2021).", "Spin–orbit coupling is left out, which can move the gradients at and beside Ce. In our tests it moved some heavy elements' by next to nothing, and Bi's in Bi₂Se₃ by over half.", "The gradients are those of the magnetic state, whose order, uneven filling of the orbitals or slight distortion can give a site a gradient or an asymmetry that the structure's symmetry forbids. Where it makes a site's atoms differ, the largest is given. An NQR line leaves out the hyperfine field of that order, which would split it.", "The remaining notes are on the crystal's structure and ground state.", "In our tests on UO₂, CeO₂ and CeF₃, the gap in r²SCAN+U was about 1 to 3 eV too narrow (against the measured gaps in Chen and Kaltsoyannis, J. Phys. Chem. C 126, 11426, 2022; Lukens et al., Chemical Science, 2023; and Itoh et al., Journal of Luminescence, 2009).", "r²SCAN+U can choose the wrong magnetic order, or give one to a crystal that really has none."], "caution": "Some of these results are doubtful; see the notes after them.", "values": {"sites": {"Li": {"Vzz_1e21_V_per_m2": -0.011, "asymmetry": 0.0, "isotope": "7Li", "quadrupole_coupling_size_MHz": 0.01, "highest_NQR_line_MHz": 0.005}, "Ba": {"Vzz_1e21_V_per_m2": -0.98, "asymmetry": 0.0, "isotope": "137Ba", "quadrupole_coupling_size_MHz": 5.6, "highest_NQR_line_MHz": 2.8}, "Ce": {"Vzz_1e21_V_per_m2": null}, "Br": {"Vzz_1e21_V_per_m2": -7.25, "asymmetry": 0.82, "Vzz_axis": "at 80° to its shortest bond (to Li)", "isotope": "79Br", "quadrupole_coupling_size_MHz": 54.1, "highest_NQR_line_MHz": 30.0}}}, "structure": {"cell": {"a": 7.309, "c": 14.013}, "sites": [["Li", "2c", "1/3", "2/3", 0.25], ["Ba", "2b", 0, 0, 0], ["Ce", "2d", "2/3", "1/3", 0.25], ["Br", "12i", 0.0146, 0.3682, 0.1339]], "relaxed_in": "r²SCAN+U (U = 1 eV on Ce)", "starting_structure": "a calculated one from the Alexandria database"}, "ground_state": {"method": "r²SCAN+U", "program": "dft", "energy_above_hull_meV_per_atom": 45, "magnetic_order": "ferromagnetic", "kind_of_order_is_decided_in_this_method": false}, "notes_on_the_results": {"notes": ["In 10²¹ V/m², Vzz comes out as +1.49 (asymmetry 0.00) at Ce. That isn't given as a value, since the f shell may be partly filled, and this calculation can't be relied on for which of its orbitals are filled.", "By Löwdin's projections, Br's p orbital along the axis of Vzz holds 1.88 electrons, and the two across it 1.80 each on average. These counts move charge from anions to cations, so they compare only between sites with like neighbours, and to about 0.03 electron. In our tests an imbalance of under 0.2 electron followed the gradient poorly.", "Where the asymmetry is near 1, Vzz's sign and axis say little.", "The remaining notes are on the crystal's structure and ground state.", "The magnetic order is undecided, since the lowest states are too close to rank with confidence. The spins lie 7.3 Å or more apart and hardly couple, so they would be paramagnetic at all but the lowest temperatures.", "The electrons with a U may settle in several states, and this is the lowest that a search found in this cell."]}, "run_times": {"this_property": ["r²SCAN+U single point with electric field gradients (18 atoms, 75 k-points, spin-polarised): 25 s on 16 vCPUs (Intel Xeon).", "r²SCAN+U single point (18 atoms, 75 k-points, spin-polarised): 31 s on 16 vCPUs (Intel Xeon).", "Together these used 15 vCPU-minutes."]}}